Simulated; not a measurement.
{"material": "amorphous SiO₂/largely crystalline HfO₂ with an oxide layer of 75% Nd and 25% Mo", "family": "dipole layers between amorphous silica and largely crystalline hafnia", "design": {"dopant": "Nd", "codopant": "Mo", "share": 25}, "added_cations_1e14_per_cm2": {"Mo": 1.81, "Nd": 5.44}, "method": "Learned potentials made this structure. NEP89 quenched the two films, and PET-MAD relaxed them, and then, with every mass set to 25 u, melted the middle of the stack at 5000 K, held it at 3200 K for 4.5 ps, cooled it to 1400 K in 9 ps and then to 100 K, and relaxed it. r²SCAN in our DFT code at 500 eV (PAW, Γ point, dipole correction) then relaxed it for up to 12 steps, towards 0.12 eV/Å. Atoms tagged 0 stayed where the potentials put them, and those tagged 2 moved as one body. The undoped stacks' and crystalline oxides' values were calculated beforehand in our DFT code, with the same PAW files. A threshold shift is the vacuum step of a blank, which is the same stack with a layer of HfO₂, less this stack's. The learned potential is poor for open 4f shells, so it melted La in place of Nd, and only the DFT relaxation tells the two apart. There Nd is trivalent, with its 4f electrons held in the core, so their levels are left out of the gap.", "check_against_measurements": "This method missed its check: for six elements, differences between mean shifts were 0.32 V off, where 0.25 was allowed and predicting no change gives 0.44. That supports a large change's direction, and not its size. The other quantities are unchecked. No measured shift was compared for Mo. No measured shift was compared for Nd.", "limits": "There is no silicon channel, gate metal or fixed charge, and the layer was put at the interface by hand. The potentials have no explicit long-range electrostatics. PET-MAD's energies favour large dipoles more than r²SCAN's do, so it probably exaggerates differences between layers. The slab's free faces can set its gap. The melt's height is fixed by an assumed volume for each oxide, which the added thickness mostly repeats.", "note": "This is one small glass. Its step scatters from glass to glass by 0.6 to 1.2 V, depending on the layer, so only the mean of many is a prediction. A state's shares are as our DFT code divides it among the atoms, and another division would give other shares.", "caution": "Some of these results are doubtful; see the notes after them.", "zero_of_the_shifts": "The blank only adds HfO₂ to HfO₂, which should shift nothing, yet its vacuum step lies 0.26 ± 0.05 V from that of the stack with no layer, for an unknown cause. So the zero of these shifts is unsure by about that much, and those from the blank were mostly more negative than the measured ones.", "threshold_shift_of_all_cells_V": {"mean": -0.444, "standard_error": 0.076, "cells": 126, "mean_from_the_stack_with_no_layer": -0.181}, "r2SCAN": {"vacuum_step_hafnia_less_silica_eV": -0.848, "slab_gap_eV": 2.431, "highest_filled_state_shares": {"O": 0.95, "Si": 0.0, "Hf": 0.04, "Nd": 0.0, "Mo": 0.0}, "lowest_empty_state_shares": {"O": 0.38, "Si": 0.0, "Hf": 0.02, "Nd": 0.03, "Mo": 0.57}, "threshold_shift_V": 0.1, "largest_force_left_eV_per_angstrom": 0.052, "dopants": {"Mo": {"effective_coordination_number": 4.13, "oxygen_bond_angstrom": 1.809, "share_of_its_oxygens_on_Si": 0.0, "share_of_its_oxygens_on_Hf": 0.56}, "Nd": {"effective_coordination_number": 5.98, "oxygen_bond_angstrom": 2.381, "share_of_its_oxygens_on_Si": 0.17, "share_of_its_oxygens_on_Hf": 0.83}}, "Si_O_Si_bridges": 45, "oxygens_on_one_Si": 6, "O_O_bonds": 0}, "structure_from_the_learned_potentials": {"cell_angstrom": [10.5, 10.5, 30.0], "elements": "O Si Si O Si Si O O O O O O O O Si Si O Si O O Si O Si O O O O O O O O O Si Si Si Si O Si O O O O O O O O O Si Si Si O O Si O Si Si Si O O Si O Si O O O O O O O O Si O O O O Hf O Hf Hf O O Hf O O Hf O O O O O O O O O Hf O O O O Hf Hf O Hf Hf Hf O O Hf O Hf O O Hf Hf Hf O Hf O Hf Hf O Hf O O O O O O O O O O O O Hf O O Hf O O Hf Hf O O O Nd O Mo O O O Nd O O Nd O O O Mo Nd Nd O O Nd O O O", "tags": "00111101010010011110101010000111100000111001111110000100010111100000100121211221211121122222111212121221122221222221121211111112212111122221121211111111111111111111111", "positions_angstrom": [[3.792, 8.636, 7.854], [7.759, 6.128, 6.121], [9.923, 1.297, 9.705], [4.838, 7.45, 14.468], [0.324, 8.653, 9.259], [3.158, 8.696, 10.717], [2.529, 9.743, 5.925], [4.057, 4.992, 10.054], [0.84, 8.974, 7.728], [9.764, 7.375, 9.235], [9.82, 1.981, 8.256], [0.315, 0.647, 6.236], [1.663, 8.231, 10.159], [5.934, 2.507, 5.83], [5.158, 8.145, 8.595], [6.122, 2.6, 12.012], [0.55, 0.734, 15.216], [3.221, 1.0, 9.297], [0.595, 9.594, 13.281], [5.305, 6.587, 8.213], [7.857, 1.411, 14.242], [7.894, 6.068, 7.732], [3.713, 4.559, 11.601], [7.062, 10.428, 5.785], [6.748, 3.386, 9.325], [6.581, 5.103, 5.673], [7.075, 1.338, 7.983], [5.059, 8.904, 5.548], [7.426, 7.683, 5.712], [4.63, 8.161, 10.135], [3.322, 8.379, 12.31], [5.966, 1.521, 10.767], [8.007, 3.514, 10.335], [0.003, 4.905, 6.26], [1.467, 10.311, 7.01], [2.9, 5.617, 6.054], [6.392, 8.9, 7.853], [5.436, 4.038, 6.138], [4.753, 3.44, 12.172], [3.823, 5.836, 12.575], [8.633, 1.99, 10.421], [0.161, 3.307, 6.107], [8.515, 2.015, 5.934], [7.336, 3.682, 11.801], [4.175, 1.225, 16.578], [0.566, 2.127, 10.46], [3.021, 2.154, 10.411], [0.283, 0.639, 13.543], [6.071, 1.893, 9.15], [7.073, 1.446, 6.364], [10.377, 5.223, 7.859], [4.625, 1.343, 8.562], [3.629, 8.592, 6.218], [8.848, 4.842, 9.933], [6.535, 8.962, 6.214], [9.963, 1.967, 6.636], [4.356, 5.309, 8.478], [2.188, 3.974, 11.817], [9.2, 5.596, 5.539], [1.781, 2.445, 11.435], [3.204, 10.241, 10.296], [3.615, 7.194, 13.422], [10.151, 10.15, 9.741], [1.372, 5.433, 5.586], [4.016, 4.548, 5.467], [2.956, 5.472, 7.679], [5.168, 4.098, 7.753], [2.117, 0.875, 8.083], [6.544, 1.808, 13.363], [3.246, 7.139, 5.646], [9.157, 5.873, 8.712], [7.377, 0.133, 15.127], [4.296, 7.538, 24.533], [4.258, 8.005, 16.991], [0.798, 10.352, 24.488], [6.017, 0.134, 20.338], [4.164, 1.214, 20.1], [0.798, 3.732, 22.998], [4.298, 8.984, 23.011], [7.855, 1.262, 20.851], [6.05, 5.147, 22.517], [2.593, 5.352, 20.399], [9.766, 9.457, 18.689], [7.774, 6.459, 20.495], [4.297, 3.731, 23.0], [0.857, 6.58, 20.618], [2.46, 2.751, 15.202], [6.05, 10.397, 22.527], [0.797, 5.097, 24.473], [7.795, 10.351, 24.488], [7.8, 5.098, 24.473], [2.548, 5.146, 22.517], [7.711, 4.009, 20.981], [2.552, 9.292, 18.951], [2.562, 0.086, 20.467], [7.795, 2.294, 24.529], [2.418, 4.016, 18.821], [7.795, 7.538, 24.532], [6.467, 4.089, 18.742], [6.046, 6.393, 24.103], [5.4, 6.44, 16.435], [4.295, 2.292, 24.531], [0.798, 8.985, 23.014], [0.656, 2.958, 18.95], [7.81, 2.684, 19.483], [2.548, 2.617, 22.716], [9.548, 7.871, 22.722], [7.797, 8.984, 23.012], [9.546, 10.397, 22.532], [6.032, 5.359, 20.364], [6.046, 7.87, 22.72], [2.547, 10.398, 22.529], [9.546, 6.392, 24.103], [9.546, 1.15, 24.112], [2.547, 6.393, 24.103], [0.923, 1.3, 20.243], [9.599, 5.519, 20.43], [0.797, 2.294, 24.528], [9.592, 0.116, 20.402], [6.047, 1.146, 24.11], [5.802, 9.344, 18.794], [0.852, 7.985, 19.017], [6.426, 1.424, 18.715], [1.147, 7.961, 16.896], [0.757, 4.016, 20.794], [4.318, 6.568, 20.576], [7.838, 9.313, 20.756], [9.546, 2.618, 22.718], [4.301, 10.35, 24.485], [9.595, 8.761, 15.446], [4.298, 5.097, 24.474], [4.314, 9.266, 20.895], [2.533, 6.665, 18.748], [0.721, 9.264, 20.852], [4.223, 8.015, 19.106], [9.548, 5.146, 22.516], [6.045, 2.618, 22.717], [7.796, 3.733, 22.999], [2.548, 7.872, 22.721], [4.36, 4.045, 20.758], [1.22, 8.706, 15.036], [2.547, 1.148, 24.111], [9.363, 4.054, 19.015], [0.797, 7.538, 24.532], [8.365, 2.423, 15.417], [1.958, 5.578, 16.64], [1.656, 1.465, 17.624], [2.439, 1.274, 16.034], [4.2, 4.936, 16.594], [7.988, 7.459, 13.523], [0.477, 3.847, 17.035], [8.829, 4.333, 16.603], [9.773, 6.126, 15.354], [7.12, 8.195, 16.321], [4.505, 2.89, 18.419], [7.238, 5.818, 15.751], [5.795, 6.583, 18.498], [2.785, 10.028, 15.252], [8.415, 7.33, 15.137], [5.251, 9.68, 15.761], [9.198, 0.288, 16.713], [9.394, 1.591, 18.679], [9.774, 6.67, 18.646], [7.784, 7.982, 18.788], [9.214, 1.074, 13.349], [2.251, 7.118, 14.371], [1.374, 1.61, 12.787]]}, "structure_after_r2SCAN": {"cell_angstrom": [10.5, 10.5, 30.0], "elements": "O Si Si O Si Si O O O O O O O O Si Si O Si O O Si O Si O O O O O O O O O Si Si Si Si O Si O O O O O O O O O Si Si Si O O Si O Si Si Si O O Si O Si O O O O O O O O Si O O O O Hf O Hf Hf O O Hf O O Hf O O O O O O O O O Hf O O O O Hf Hf O Hf Hf Hf O O Hf O Hf O O Hf Hf Hf O Hf O Hf Hf O Hf O O O O O O O O O O O O Hf O O Hf O O Hf Hf O O O Nd O Mo O O O Nd O O Nd O O O Mo Nd Nd O O Nd O O O", "tags": "00111101010010011110101010000111100000111001111110000100010111100000100121211221211121122222111212121221122221222221121211111112212111122221121211111111111111111111111", "positions_angstrom": [[3.792, 8.636, 7.854], [7.759, 6.128, 6.121], [9.927, 1.318, 9.707], [4.977, 7.554, 14.278], [0.323, 8.664, 9.26], [3.153, 8.745, 10.684], [2.529, 9.743, 5.925], [4.082, 4.997, 10.036], [0.84, 8.974, 7.728], [9.761, 7.384, 9.227], [9.82, 1.981, 8.256], [0.315, 0.647, 6.236], [1.673, 8.241, 10.132], [5.934, 2.507, 5.83], [5.158, 8.145, 8.595], [6.095, 2.64, 11.983], [0.657, 0.726, 15.01], [3.215, 1.035, 9.283], [0.631, 9.658, 13.013], [5.305, 6.587, 8.213], [7.874, 1.488, 14.145], [7.894, 6.068, 7.732], [3.723, 4.604, 11.576], [7.062, 10.428, 5.785], [6.772, 3.394, 9.294], [6.581, 5.103, 5.673], [7.075, 1.338, 7.983], [5.059, 8.904, 5.548], [7.426, 7.683, 5.712], [4.637, 8.215, 10.126], [3.324, 8.459, 12.267], [5.951, 1.556, 10.747], [8.013, 3.518, 10.323], [0.003, 4.905, 6.26], [1.467, 10.311, 7.01], [2.9, 5.617, 6.054], [6.392, 8.9, 7.853], [5.436, 4.038, 6.138], [4.723, 3.461, 12.16], [3.893, 5.904, 12.489], [8.63, 1.992, 10.427], [0.161, 3.307, 6.107], [8.515, 2.015, 5.934], [7.314, 3.713, 11.771], [4.308, 1.361, 16.346], [0.556, 2.236, 10.376], [3.014, 2.227, 10.348], [0.294, 0.676, 13.363], [6.067, 1.912, 9.134], [7.073, 1.446, 6.364], [10.377, 5.223, 7.859], [4.625, 1.343, 8.562], [3.629, 8.592, 6.218], [8.86, 4.845, 9.933], [6.535, 8.962, 6.214], [9.963, 1.967, 6.636], [4.356, 5.309, 8.478], [2.182, 4.066, 11.754], [9.2, 5.596, 5.539], [1.771, 2.547, 11.349], [3.178, 10.292, 10.291], [3.706, 7.267, 13.326], [10.176, 10.173, 9.746], [1.372, 5.433, 5.586], [4.016, 4.548, 5.467], [2.956, 5.472, 7.679], [5.168, 4.098, 7.753], [2.117, 0.875, 8.083], [6.522, 1.839, 13.318], [3.246, 7.139, 5.646], [9.157, 5.873, 8.712], [7.431, 0.244, 15.083], [4.333, 7.753, 24.136], [4.268, 8.033, 16.695], [0.835, 10.568, 24.091], [6.04, 0.338, 19.924], [4.178, 1.416, 19.68], [0.835, 3.948, 22.601], [4.335, 9.199, 22.614], [7.893, 1.482, 20.473], [6.087, 5.363, 22.12], [2.636, 5.521, 20.028], [9.761, 9.625, 18.334], [7.812, 6.663, 20.156], [4.334, 3.947, 22.603], [0.874, 6.763, 20.262], [2.571, 2.773, 14.857], [6.087, 10.613, 22.13], [0.834, 5.313, 24.076], [7.832, 10.567, 24.09], [7.837, 5.314, 24.076], [2.585, 5.362, 22.12], [7.777, 4.213, 20.571], [2.582, 9.462, 18.583], [2.592, 0.292, 20.066], [7.832, 2.509, 24.132], [2.495, 4.189, 18.456], [7.832, 7.754, 24.135], [6.51, 4.287, 18.336], [6.084, 6.609, 23.706], [5.524, 6.527, 16.149], [4.333, 2.507, 24.134], [0.835, 9.201, 22.616], [0.723, 3.149, 18.557], [7.848, 2.876, 19.079], [2.585, 2.833, 22.319], [9.585, 8.086, 22.324], [7.834, 9.2, 22.615], [9.583, 10.613, 22.134], [6.08, 5.553, 19.979], [6.084, 8.086, 22.323], [2.584, 10.614, 22.132], [9.584, 6.608, 23.706], [9.583, 1.366, 23.715], [2.584, 6.609, 23.706], [0.953, 1.497, 19.88], [9.614, 5.696, 20.03], [0.834, 2.51, 24.131], [9.622, 0.334, 20.023], [6.084, 1.362, 23.713], [5.806, 9.559, 18.317], [0.866, 8.16, 18.696], [6.45, 1.623, 18.356], [1.186, 8.1, 16.608], [0.785, 4.208, 20.39], [4.345, 6.753, 20.24], [7.832, 9.534, 20.351], [9.584, 2.834, 22.321], [4.338, 10.565, 24.088], [9.659, 8.908, 15.183], [4.336, 5.313, 24.076], [4.374, 9.479, 20.492], [2.557, 6.841, 18.426], [0.75, 9.468, 20.466], [4.248, 8.175, 18.763], [9.585, 5.362, 22.119], [6.083, 2.834, 22.32], [7.833, 3.948, 22.602], [2.585, 8.088, 22.324], [4.419, 4.229, 20.353], [1.306, 8.814, 14.782], [2.584, 1.364, 23.714], [9.405, 4.24, 18.574], [0.834, 7.754, 24.135], [8.436, 2.543, 15.247], [2.086, 5.765, 16.375], [1.744, 1.611, 17.322], [2.584, 1.347, 15.762], [4.291, 5.041, 16.305], [8.069, 7.637, 13.24], [0.618, 4.029, 16.655], [8.972, 4.508, 16.235], [9.874, 6.28, 15.017], [7.202, 8.263, 16.095], [4.569, 3.101, 18.056], [7.335, 5.911, 15.424], [5.877, 6.782, 18.214], [2.931, 10.1, 15.007], [8.5, 7.474, 14.854], [5.349, 9.797, 15.747], [9.344, 0.416, 16.433], [9.448, 1.77, 18.318], [9.773, 6.866, 18.286], [7.814, 8.168, 18.484], [9.216, 1.109, 13.24], [2.35, 7.152, 14.265], [1.365, 1.692, 12.667]]}, "notes_on_the_results": {"known_limit": "Where our DFT code holds a lanthanide's 4f shell in the core, it uses pslibrary's PAW files with an added f projector. That projector was set by agreement with VASP, so a repeat in VASP isn't wholly independent. "}, "run_times": ["melt and quench of 2 cells with the learned potential PET-MAD, 64 runs (167 atoms): 3,159 to 6,174 s each on 4 vCPUs (AMD EPYC).", "r²SCAN relaxation in our DFT code, 128 runs (167 atoms): 173 to 892 s each on 16 vCPUs (AMD EPYC, Intel Xeon).", "HSE06 single point in our DFT code, 4 runs (167 atoms): 528 to 905 s each on 16 vCPUs (AMD EPYC)."]}